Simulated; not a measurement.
{"subject": "Segregation of Cl in place of Al to the Σ7 (321)[-111] symmetric tilt boundary of NiAl (CsCl type)", "series": ["Guests in place of Al at the Σ7 (321)[-111] symmetric tilt boundary of NiAl (CsCl type), in which the guest changes", "Cl in place of Al at the grain boundaries of NiAl (CsCl type), in which the boundary changes"], "method": "Plane-wave PAW r²SCAN, at a cutoff of 480 eV, with no spin–orbit coupling, zero-point energy or entropy. The periodic cell has 204 sites and one guest for every 0.92 nm² of the boundary, 9.1 Å from its images. Its size is fixed, and its second boundary, whose atoms are held, is 13.2 Å away. The learned potential PET-MAD proposed forms at the boundary from 57 starts. r²SCAN relaxed 7 of those forms, mostly the likeliest to be lowest. The perfect crystal, in a cell of 128 sites, was searched likewise. Throughout, the perfect crystal included, the guest replaces one Al atom. It may prefer another sort of site, which isn't compared here. A guest beside a vacancy wasn't tried, and a large one may lie lower there. Relaxations ran to 0.015 eV/Å, looser than the program's default, on 4 k-points with a Gaussian smearing of 0.25 eV. Each energy is a single point on 24 k-points, at a smearing of 0.15 eV, with a search for lower electronic states, extrapolated to no smearing. In those the program solves a few k-points and interpolates to the rest, which isn't its default, and the search's trials take a coarser mesh. The other cells' meshes are about as dense. The other methods are such single points on r²SCAN's lowest structures, scaled to their own volume of NiAl: PBEsol (390 eV, lengths × 0.9993) and RPBE (390 eV, lengths × 1.0186). Neighbours are an element's atoms up to 1.25 times as far as its nearest. A Bader charge is left out where the program warned that the basins are ill-defined. A segregation energy is a form's energy less that of the guest's lowest form in the perfect crystal, so a negative one means that the boundary binds it. Whether the guest would dissolve or precipitate isn't tested.", "known_errors": "In our tests on 6 cases in conducting compounds, twice the area moved the lowest segregation energy by 0.03 eV on average (3% of the mean size, and at most 0.05 eV), and the change in the work of separation by 0.02 eV on average (2% of the mean size, and at most 0.03 eV). Harder searches on other potentials found a form over 0.05 eV lower, in the bulk or at the boundary, in 1 of 20 random cases, and on the faces in 1 of 20. The wider cells were of NiAl, RuAl and TiN, the searches were in those, ZrN and TaN, and neither had a silicide or an antisite.", "lab_check": "Too few measurements could be compared to pass or fail our segregation energies in conducting compounds. Against the only one, a loosely measured free energy in NiAl, r²SCAN bound the guest too strongly, by 438% of the measured size.", "clean_boundary": {"method": "r²SCAN", "crystal": "CsCl type", "sigma": 7, "disorientation_deg": 38.21, "energy_J_m2": 1.101, "excess_volume_A": 0.23, "work_of_separation_J_m2": 3.0, "roomiest_hole_radius_A": 1.91, "roomiest_hole_radius_in_the_bulk_A": 1.6, "repeat_in_coincidence_cells": 1, "found_by": "A search of 787 trials on interatomic potentials, ranked by the learned PET-MAD, varied the grains' slide, the boundary's number of atoms and its repeat, at the crystal's composition. r²SCAN relaxed the lowest candidates, and this is the lowest of those that ended soundly, or the simplest that ties with it."}, "in_the_perfect_crystal": [{"form": "in place of Al", "r²SCAN": {"site_without_the_guest": {"neighbours": "8 Ni at a mean 2.48 Å and 6 Al at a mean 2.86 Å", "Voronoi_volume_A3": 11.7}, "guest_off_that_site_A": 0.5, "guest_to_neighbours_A": {"Ni": [2.34, 2.34, 2.34, 2.34, 2.87, 2.88, 2.88, 2.88], "Al": [2.5, 2.96, 2.96, 2.96, 2.96]}, "guest_Voronoi_volume_A3": 12.8, "largest_move_of_the_host_A": 0.13, "guest_Bader_charge_e": -0.73}}], "at_the_boundary": [{"form": "in place of Al, 0.5 Å from the plane", "such_places_per_nm2": 3.26, "r²SCAN": {"site_without_the_guest": {"neighbours": "7 Ni at a mean 2.47 Å and 6 Al at a mean 2.85 Å", "Voronoi_volume_A3": 12.1}, "guest_off_that_site_A": 1.02, "guest_to_neighbours_A": {"Ni": [2.21, 2.3, 2.41], "Al": [2.39, 2.83]}, "guest_Voronoi_volume_A3": 14.9, "largest_move_of_the_host_A": 0.83, "guest_Bader_charge_e": -0.79, "segregation_energy_eV": -1.68}}, {"form": "in place of Al, 1.9 Å from the plane", "such_places_per_nm2": 3.26, "r²SCAN": {"site_without_the_guest": {"neighbours": "7 Ni at a mean 2.46 Å and 6 Al at a mean 2.81 Å", "Voronoi_volume_A3": 11.9}, "guest_off_that_site_A": 1.29, "guest_to_neighbours_A": {"Ni": [2.24, 2.32, 2.36], "Al": [2.46, 2.63, 2.86]}, "guest_Voronoi_volume_A3": 14.6, "largest_move_of_the_host_A": 1.19, "guest_Bader_charge_e": -0.81, "segregation_energy_eV": -1.42}}, {"form": "in place of Al, 0.2 Å from the plane", "such_places_per_nm2": 3.26, "r²SCAN": {"site_without_the_guest": {"neighbours": "8 Ni at a mean 2.52 Å and 6 Al at a mean 3.00 Å", "Voronoi_volume_A3": 12.7}, "guest_off_that_site_A": 1.05, "guest_to_neighbours_A": {"Al": [2.29], "Ni": [2.33, 2.33, 2.4, 2.58]}, "guest_Voronoi_volume_A3": 15.2, "largest_move_of_the_host_A": 0.8, "guest_Bader_charge_e": -0.79, "segregation_energy_eV": -1.33}}, {"form": "in place of Al, 1.4 Å from the plane (the roomiest site)", "such_places_per_nm2": 3.26, "r²SCAN": {"site_without_the_guest": {"neighbours": "7 Ni at a mean 2.55 Å and 7 Al at a mean 2.99 Å", "Voronoi_volume_A3": 13.5}, "guest_off_that_site_A": 0.7, "guest_to_neighbours_A": {"Ni": [2.25, 2.28, 2.31], "Al": [2.84, 2.91, 3.01, 3.02, 3.11, 3.24, 3.42]}, "guest_Voronoi_volume_A3": 15.4, "largest_move_of_the_host_A": 0.92, "guest_Bader_charge_e": -0.64, "segregation_energy_eV": -1.28}}, {"form": "in place of Al, 0.6 Å from the plane", "such_places_per_nm2": 3.26, "r²SCAN": {"site_without_the_guest": {"neighbours": "7 Ni at a mean 2.46 Å and 6 Al at a mean 2.88 Å", "Voronoi_volume_A3": 12.3}, "guest_off_that_site_A": 0.52, "guest_to_neighbours_A": {"Ni": [2.28, 2.3, 2.31, 2.74, 2.78], "Al": [2.39, 2.79, 2.93]}, "guest_Voronoi_volume_A3": 13.6, "largest_move_of_the_host_A": 0.71, "guest_Bader_charge_e": -0.78, "segregation_energy_eV": -1.24}}, {"form": "off its site, 2.0 Å from the plane, with one Al site left empty 1.6 Å away", "such_places_per_nm2": 3.26, "r²SCAN": {"site_without_the_guest": {"neighbours": "8 Ni at a mean 2.47 Å and 6 Al at a mean 2.88 Å", "Voronoi_volume_A3": 11.7}, "guest_off_that_site_A": 1.65, "guest_to_neighbours_A": {"Ni": [2.26, 2.28, 2.39, 2.6], "Al": [2.41, 2.9, 2.96, 2.97]}, "guest_Voronoi_volume_A3": 14.8, "largest_move_of_the_host_A": 1.23, "segregation_energy_eV": -1.11}}, {"form": "in place of Al, 1.2 Å from the plane (the tightest site)", "such_places_per_nm2": 3.26, "r²SCAN": {"site_without_the_guest": {"neighbours": "7 Ni at a mean 2.41 Å and 5 Al at a mean 2.74 Å", "Voronoi_volume_A3": 11.3}, "guest_off_that_site_A": 0.88, "guest_to_neighbours_A": {"Ni": [2.22, 2.31, 2.41, 2.62], "Al": [2.35, 2.43]}, "guest_Voronoi_volume_A3": 13.4, "largest_move_of_the_host_A": 0.76, "guest_Bader_charge_e": -0.89, "segregation_energy_eV": -0.97}}], "lowest_form": {"segregation_energy_eV": {"r²SCAN": -1.68, "PBEsol": -1.36, "RPBE": -1.42}, "agreement": "The methods agree on the sign. In r²SCAN, PBEsol and RPBE the boundary binds the guest. They span 0.32 eV, or 19% of the largest."}, "cohesion": {"method": "The cell is parted at the weakest cut that was found for the clean boundary (others may be as weak) by 13 Å of vacuum, with a dipole correction, and relaxed. The change in the work of separation is the guest's energy on the faces less that in its lowest form at the boundary (Rice and Wang's measure), so a positive one strengthens it and a negative one embrittles it. This is ideal brittle parting, with no plasticity, and it matters only as far as the guest gathers there. r²SCAN relaxed 4 of the potential's forms on the faces.", "lab_check": "Too few measurements could be compared to pass or fail our changes to cohesion in conducting compounds. r²SCAN had the right sign for 0 of 2 guests that mechanical tests find to strengthen NiAl's boundaries, or for 2 of 2 with the guest left where the cut finds it. No other compound was checked.", "with_the_guest_in_its_lowest_form_on_or_just_under_either_face": {"form": "1.3 Å beyond the outermost plane of a face that ends in Al and Ni, with one Al site left empty 2.2 Å away", "r²SCAN": {"site_without_the_guest": {"neighbours": "5 Ni at a mean 2.47 Å and 3 Al at a mean 2.82 Å"}, "guest_off_that_site_A": 2.18, "guest_to_neighbours_A": {"Ni": [2.17, 2.31]}, "largest_move_of_the_host_A": 0.23, "guest_Bader_charge_e": -0.55, "change_in_work_function_eV": 0.22, "segregation_energy_eV": -5.07}, "change_in_work_of_separation_eV_per_guest": {"r²SCAN": -3.39, "PBEsol": -3.08, "RPBE": -3.29}, "at_this_coverage": {"r²SCAN": {"J_m2": -0.59, "percent_of_the_clean_work": -19.7}}, "agreement": "The methods agree on the sign. In r²SCAN, PBEsol and RPBE it lowers the work of separation of the boundary. They span 0.31 eV, or 9% of the largest."}, "with_the_guest_left_where_that_cut_finds_it": {"form": "1.2 Å beyond the outermost plane of a face that ends in Al and Ni, with one Al site left empty 2.2 Å away", "r²SCAN": {"site_without_the_guest": {"neighbours": "5 Ni at a mean 2.47 Å and 3 Al at a mean 2.82 Å"}, "guest_off_that_site_A": 2.25, "guest_to_neighbours_A": {"Ni": [2.19], "Al": [2.4]}, "largest_move_of_the_host_A": 0.28, "guest_Bader_charge_e": -0.71, "change_in_work_function_eV": 0.21, "segregation_energy_eV": -4.46}, "change_in_work_of_separation_eV_per_guest": {"r²SCAN": -2.78, "PBEsol": -2.5, "RPBE": -2.82}, "at_this_coverage": {"r²SCAN": {"J_m2": -0.48, "percent_of_the_clean_work": -16.1}}, "agreement": "The methods agree on the sign. In r²SCAN, PBEsol and RPBE it lowers the work of this parting, which isn't the easiest. They span 0.32 eV, or 11% of the largest."}}, "structure": {"about": "The lowest form at the boundary, relaxed in r²SCAN, in Å, from the guest outwards. The boundary is normal to z.", "cell": [[8.267, -6.186, 0.0], [6.614, 6.186, 0.0], [0.0, 0.0, 26.488]], "atoms": "Cl 0.00 0.00 0.00; Ni -0.41 0.81 2.02; Ni 1.22 0.99 -1.68; Al -1.48 0.97 -1.61; Ni -2.18 -1.03 0.05; Ni -0.58 -1.26 -2.46; Al 2.08 0.80 1.75; Al 0.44 -1.48 2.59; Ni 2.86 -0.98 0.07; Al 1.95 -1.23 -2.31; Al 0.29 3.14 -0.97; Ni 1.08 -2.98 -0.97; Al -2.93 0.72 1.69; Al -1.38 -3.03 -0.99; Ni -0.44 -3.24 1.15; Al -1.26 3.02 1.19; Ni 1.22 3.11 1.23; Ni -1.99 -1.42 2.64; Ni -3.70 1.02 -0.70; Al 0.29 0.54 -3.87; Al 2.04 -3.19 1.14; Al -3.05 -1.13 -2.26; Ni -2.18 3.18 -0.98; Al 3.66 0.93 -1.29; Ni 2.94 -1.40 2.55; Ni -0.65 2.71 -3.12; Ni 1.26 0.29 4.07; Ni 2.72 3.15 -1.01; Al 0.40 2.55 3.42; Al -1.24 0.30 4.18; Al -2.92 -3.16 1.15; Ni -2.17 0.49 -3.92; Al 1.86 2.76 -3.18; Ni -2.11 2.45 3.35; Al 0.22 -3.52 -3.09; Ni 2.80 0.54 -3.77; Al -4.64 -1.01 0.05; Al 3.57 -3.02 -0.99; Ni 4.50 0.69 1.68; Ni -3.72 2.99 1.16; Ni 1.07 -1.69 -4.62; Ni 2.88 2.52 3.36; Ni 1.19 -3.74 3.30; Al -1.27 -3.71 3.32; Ni 4.45 -1.21 -2.30; Al -1.41 -1.70 -4.65; Al -3.10 2.69 -3.11; Ni -0.47 5.17 0.09; Ni -2.32 -3.43 -3.14; Ni -0.42 -1.92 4.89; Ni -0.39 -5.20 -0.86; Al 5.25 -1.01 0.05; Ni 2.65 -3.49 -3.14; Al -4.51 -1.42 2.71; Ni -0.34 4.79 2.64; Al 3.73 0.31 4.08; Ni -3.70 0.32 4.11; Al 2.06 -1.92 4.83; Al -1.36 5.07 -2.23; Al 0.36 -5.48 1.62; Ni -5.42 0.69 1.71; Ni 1.03 2.33 -5.40; Al -2.89 -1.90 4.89; Al 3.56 -1.67 -4.58; Al -4.68 0.55 -3.78; Al -1.43 2.31 -5.40; Ni -0.44 2.09 5.66; Ni -5.51 -1.19 -2.30; Ni -0.56 0.08 -6.15; Al -4.59 2.49 3.33; Al 5.39 -1.47 2.67; Ni -3.88 -1.62 -4.59; Al 2.05 2.07 5.64; Al 1.92 0.11 -6.10; Al 0.40 -0.13 6.40; Al -6.25 0.95 -1.29; Al 0.25 4.52 -4.59; Al 5.25 0.56 -3.74; Al -1.26 4.28 4.88; Ni -0.61 -3.91 -5.33; Ni 1.22 4.31 4.94; Al -2.92 2.08 5.65; Ni -2.08 -0.14 6.43; Ni -2.22 4.55 -4.52; Al 3.53 2.30 -5.39; Al -3.05 0.10 -6.15; Al 1.88 -3.90 -5.39; Ni 1.15 -5.67 -3.80; Ni 4.51 -1.90 4.89; Ni 2.87 -0.15 6.37; Al 0.40 -4.13 5.62; Ni -3.92 2.29 -5.33; Al 0.23 -2.14 -6.90; Al -6.19 0.33 4.10; Ni 6.22 0.30 4.06; Ni 4.53 2.06 5.60; Ni 4.39 0.10 -6.10; Ni 2.87 -4.11 5.61; Ni -2.25 -2.12 -6.91; Ni 1.20 -2.34 7.13; Al -1.27 -2.36 7.17; Ni 2.72 -2.11 -6.86; Al -4.56 -0.12 6.42; Al 0.24 1.87 -7.66; Ni -0.59 4.08 -6.89; Al -1.23 1.63 7.90; Al 0.38 3.84 7.20; Ni 1.26 1.64 7.93; Ni -2.23 1.88 -7.67; Al 1.89 4.07 -6.90; Ni -5.52 0.08 -6.14; Al 5.36 -0.13 6.39; Ni 2.73 1.87 -7.67; Al 3.69 -2.35 7.17; Ni -2.11 3.86 7.17; Ni -3.76 -2.33 7.16; Ni 1.07 -0.34 -8.37; Al -3.07 4.07 -6.86; Al -1.43 -0.33 -8.43; Ni -0.43 -0.63 8.72; Al 3.73 1.62 7.87; Ni 1.07 -4.33 -7.66; Al -1.41 -4.33 -7.64; Ni -3.69 1.64 7.95; Al 2.05 -0.58 8.67; Al 3.54 -0.33 -8.40; Ni -0.39 -4.56 7.92; Al -4.72 1.88 -7.64; Al 6.87 0.09 -6.09; Al -2.91 -0.58 8.70; Ni -3.90 -0.34 -8.40; Al 2.08 -4.56 7.88; Ni -7.04 -0.14 6.41; Ni -0.63 -2.56 -9.21; Al 1.87 -2.56 -9.17; Ni 4.54 -0.62 8.72; Al 0.36 -2.82 9.49; Ni 1.03 3.63 -9.22; Al -1.44 3.63 -9.18; Al -3.10 -2.56 -9.19; Ni -0.51 3.40 9.46; Ni -2.17 -2.79 9.44; Ni -0.55 1.49 -9.96; Al 1.92 1.45 -9.93; Ni 2.80 -2.78 9.44; Al 0.45 1.24 10.16; Al 2.01 3.36 9.51; Ni -5.39 -0.62 8.74; Ni 6.04 -0.35 -8.38; Ni -1.98 1.20 10.14; Al -1.26 5.61 8.69; Ni 4.33 -2.55 -9.20; Al -3.05 1.46 -9.94; Al -2.95 3.37 9.51; Al -6.39 -0.33 -8.43; Ni 2.98 1.18 10.12; Al 0.18 -0.79 -10.59; Ni -2.35 -0.82 -10.67; Ni 4.41 1.48 -9.95; Ni 2.62 -0.82 -10.65; Al 0.26 -4.73 -9.93; Ni 1.18 -1.06 10.93; Al -1.30 -1.16 11.01; Al -4.52 1.25 10.17; Ni 1.33 -4.99 10.13; Ni -5.51 1.49 -9.95; Al 5.40 1.25 10.16; Ni -3.78 -1.06 10.95; Al -4.78 -0.79 -10.60; Al 3.66 -1.16 11.01; Al 5.14 -0.79 -10.59; Ni 1.10 -2.94 -11.53; Ni -0.69 5.36 -10.67; Al 0.27 3.20 -11.64; Al -1.38 -2.98 -11.64; Al 0.36 5.03 11.02; Ni -2.21 3.25 -11.53; Ni 1.07 0.90 -12.11; Al -1.40 0.94 -12.10; Ni -0.46 0.71 12.24; Ni 2.75 3.25 -11.53; Al -1.37 2.98 11.94; Al 2.02 0.76 12.24; Al 1.94 -3.21 11.94; Al 3.58 -2.98 -11.64; Ni 6.14 -1.06 10.94; Al -2.94 0.76 12.24; Al 3.56 0.94 -12.10; Al -3.02 -3.21 11.94; Ni -3.89 0.90 -12.11; Ni 1.02 2.92 12.39; Ni -0.63 -3.27 12.39; Ni 4.50 0.71 12.24; Al 0.35 -1.28 -13.21; Ni -3.94 2.92 12.39; Al 0.37 -5.43 12.24; Ni -5.42 0.71 12.24; Ni -2.18 -1.25 -13.18; Ni 2.78 -1.25 -13.18; Ni 6.03 0.90 -12.11; Al -6.36 0.94 -12.10; Al -4.61 -1.28 -13.21; Ni -0.53 4.94 -13.18; Al 5.31 -1.28 -13.21"}, "run_times": ["relaxations with the learned potential PET-MAD, which propose the guest's sites, 3 runs (128 to 204 atoms): 69 to 383 s each on 16 vCPUs (AMD EPYC).", "r²SCAN relaxation, 3 runs (128 atoms): 86 to 284 s each on 8 vCPUs (AMD EPYC).", "r²SCAN single point, with a search for lower electronic states, in the DFT code, 5 runs (128 to 204 atoms): 30 to 85 s each on one H200.", "r²SCAN single point, with a search for lower electronic states, in the DFT code (128 atoms): 48 s on one H100.", "PBEsol stresses of the perfect crystal, for its lattice, in the DFT code (2 atoms): 5 s on 16 vCPUs (AMD EPYC).", "PBEsol single point, with a search for lower electronic states, in the DFT code (128 atoms): 22 s on one H100.", "PBEsol single point, with a search for lower electronic states, in the DFT code, 6 runs (128 to 204 atoms): 18 to 41 s each on one H200.", "RPBE stresses of the perfect crystal, for its lattice, in the DFT code (2 atoms): 7 s on 16 vCPUs (AMD EPYC).", "RPBE single point, with a search for lower electronic states, in the DFT code, 7 runs (128 to 204 atoms): 18 to 38 s each on one H200.", "r²SCAN relaxation, 7 runs (204 atoms): 13 to 14 s each on one H200.", "r²SCAN relaxation, 14 runs (204 atoms): 110 to 430 s each on 16 vCPUs (AMD EPYC, Intel Xeon).", "r²SCAN single point, with a search for lower electronic states, in the DFT code, 7 runs (204 atoms): 722 to 1,400 s each on 16 vCPUs (AMD EPYC, Intel Xeon)."]}